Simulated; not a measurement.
{"formula": "Bi3B5O12", "space_group": "Pnma", "property": "point defect", "of": {"defect": "Ge on B's site", "site": ["B", "4c", 0.2043, 0.25, 0.9888]}, "method": {"name": "r²SCAN+rVV10 supercell at one k-point, searched from several starting structures in PBEsol, relaxed in VASP, given its energies by single points in our DFT code, corrected for its size, and set against HSE06's band edges", "program": "VASP 6.6.1 for the supercells' structures, with our DFT code for their energies, our DFT code for the band edges and the permittivity, and pydefect 0.10.1 for the correction", "known_error": "Twenty donors' levels were 0.15 eV from measured ones on average, but the seven deeper than 0.1 eV were 0.4 off and the worst 1.4; formation energies were 0.5 eV off for Schottky and Frenkel pairs, nearly all in halides, and a like calculation of neutral oxygen vacancies was 0.8 eV off. All those tests but the oxygen vacancies' had VASP's energies for the supercells, and not our DFT code's. The cells weren't relaxed again in our DFT code, which would usually change the energies only slightly."}, "notes": ["Only the nearest neighbours are listed, so longer bonds may be left out. In such a compound of Bi, HSE06's gap may be too wide as well as too narrow, and the levels' depths err with it. The edges' error also passes into the formation energies of charged states, and of those with a shallow or localised carrier.", "The remaining notes are on the crystal's structure and ground state.", "Without spin–orbit coupling, a wide gap in r²SCAN+rVV10 of an oxide of Bi is typically within about 10% of the measured edge of absorption.", "With spin–orbit coupling a gap in r²SCAN+rVV10 is usually too narrow, so it needn't be nearer the real one than the gap without."], "caution": "Some of these results are doubtful; see the notes after them.", "values": {"host_band_gap_eV": 4.7, "stable_charges": [1], "further_charges_may_be_stable": true, "transition_levels": [], "formation_energy_with_fermi_level_at_valence_band_top_eV": {"+1": -1.65}, "formation_energy_with_fermi_level_in_mid_gap_eV": 0.7, "growth_for_these_energies": {"favours_the_defect": "most", "chemical_potentials_from_elements_at_0_K_eV": {"Ge": -1.04, "B": -3.2}, "in_equilibrium_with": ["the phases into which the crystal would decompose, in its place", "elemental Bi", "solid BiB₃O₆ from the Materials Project", "solid Bi₄B₆O₁₅ from the Materials Project", "solid Bi₄Ge₃O₁₂ from the Materials Project"]}}, "structure": {"cell": {"a": 6.524, "b": 7.714, "c": 18.446}, "sites": [["Bi", "4c", 0.0374, 0.25, 0.1857], ["Bi", "8d", 0.0136, 0.5149, 0.5968], ["B", "4c", 0.2043, 0.25, 0.9888], ["B", "4c", 0.3315, 0.25, 0.4812], ["B", "4c", 0.4352, 0.25, 0.6109], ["B", "8d", 0.1285, 0.5954, 0.2313], ["O", "4c", 0.0291, 0.25, 0.0405], ["O", "4c", 0.1378, 0.25, 0.9141], ["O", "4c", 0.1849, 0.25, 0.4265], ["O", "4c", 0.276, 0.25, 0.5532], ["O", "4c", 0.3399, 0.25, 0.1476], ["O", "4c", 0.3789, 0.25, 0.7692], ["O", "8d", 0.1126, 0.5932, 0.1569], ["O", "8d", 0.1488, 0.057, 0.2666], ["O", "8d", 0.1739, 0.5914, 0.5011]], "relaxed_in": "r²SCAN+rVV10", "starting_structure": "a calculated one from the Materials Project"}, "ground_state": {"method": "r²SCAN+rVV10", "program": "our DFT code", "energy_above_hull_meV_per_atom": 16, "magnetic_order": "none"}, "notes_on_the_results": {"notes": ["Charges from +1 to −1 were calculated, in a supercell of 160 atoms whose images lie 10.1 Å apart. There, at one mean-value k-point, away from Γ, VASP relaxed twelve defect structures with PBEsol, and then, with r²SCAN+rVV10, the best at each charge that the defect held. A relaxation stops, often at its first step in the second functional, once it is predicted to gain under 4 meV more in the first or 8 meV in the second, and that gain is counted. One that runs out of steps may have up to 50 meV left. The size correction (after Kumagai and Oba) uses a static permittivity of 9.3 to 16.3 by axis. Of the two sites on which it settled, it is on the one that is lowest at a charge of +1, by 0.82 eV in PBEsol. Its other charges were started only there, and on another site its levels may differ. Of the four sites that B has, only three were calculated.", "Aligned by the mean electrostatic potential, HSE06's valence-band top lies 0.57 eV below r²SCAN+rVV10's, and its conduction-band bottom 0.31 eV above r²SCAN+rVV10's, whose gap is 3.82 eV with the supercell's settings. These values leave out spin–orbit coupling, which narrows the ground state's gap by 0.42 eV. Unless it is said below, a deep level stays put while those edges move, so its depth changes by that edge's shift.", "The formation energies and levels are from single points in our DFT code with r²SCAN+rVV10, at the same k-point, on the structures that VASP relaxed: the perfect cell's and the defect's at charges of +1, 0 and −1. The elements' energies are our DFT code's too, as the chemical potentials are. The structures, the spins, the orbitals that decide which states count and the relaxation that follows a capture are VASP's. So are r²SCAN's own gap and band edges above.", "At a charge of +1, it has 4 O at 1.75 Å, where B had 4 O at 1.44 to 1.49 Å. At a charge of −1, it has 5 O at 1.74 to 2.03 Å, where B had 4 O at 1.44 to 1.49 Å, and lies 0.5 Å off the site, and one Bi atom has moved 1.1 Å away from the defect's site.", "These energies put the crystal 16 meV per atom above its competing phases of other formulas, which is within the functional's error, so it is taken as level with them, which narrows the chemical potentials' range or fixes them.", "The following capture's numbers are only for information, and aren't settled, since the energy of one of its two charges isn't. At a charge of −1 the defect can capture a hole from the valence-band top, which frees 3.85 eV. The atoms then move, by 9.9 amu^½ Å in mass-weighted distance, and give 1.32 eV to phonons, so the emission peaks at 2.53 eV. Of that relaxation, 0.19 eV is the correction for the cell's size, mostly for the ions' polarisation beyond it. The motion and its forces are only those within the cell. By the forces that set off that motion, the phonons' mean energy is 44 meV, and so the Huang–Rhys factor is 30. That makes the band 0.57 eV wide at half its height in the cold, and 0.68 eV at 300 K. The two states' parabolas cross 1.2 eV up, which is the classical barrier to capture without light. Any error in HSE06's gap passes into these energies. This capture is at the level (0/−1), 3.85 eV above the valence-band top and 0.84 eV below the conduction-band bottom. That isn't among the levels above, since the state at a charge of 0 misses being stable by 0.02 eV where it comes nearest. In that state, with one unpaired electron and 70% of the atoms' spin on one Bi, it has 5 O at 1.75 to 2.05 Å, where B had 4 O at 1.44 to 1.49 Å, and lies 0.5 Å off the site, and one Bi atom has moved 0.8 Å away from the defect's site.", "It didn't settle on every site, so a lower one may have been missed.", "At a charge of −1, but for the move of the conduction-band bottom to HSE06's, electrons are bound hardly more deeply than in the perfect crystal, if at all, and may lie on the host. So that charge isn't counted. Whether a charge more negative than +1 is stable isn't known, since that turns on an energy that this method can't give.", "These numbers aren't settled, and are only for information. With the Fermi level at the valence-band top, the formation energy came out at 2.26 eV at a charge of 0 and 6.11 eV at −1. Counted from the valence-band top, the runs put the level (+1/−1) at 3.88 eV.", "O₂ is taken as no richer than at 1000 K and 1 bar, and all else is at 0 K. With the Fermi level less than 1.65 eV above the valence-band top its energy is below zero, so it would form until it had pushed the Fermi level back. The supercell's shape and volume were held, and the strain around this Ge reaches its images, so the formation energies may be too high or too low.", "The remaining notes are on the crystal's structure and ground state.", "The ground state's band edges weren't searched for again with spin–orbit coupling, so its gap with that may be too wide."]}, "run_times": {"this_property": ["Our DFT code, r²SCAN single point, 2 runs (80 atoms): 17 s (12 k-points) and 36 s (48 k-points) on 16 vCPUs (AMD EPYC).", "Our DFT code, r²SCAN single point with band energies, 3 runs (80 atoms, 12 k-points): from 23 s (bands at 7 k-points) to 51 s (bands at 22 k-points) on 16 vCPUs, summing to 1.7 min.", "Our DFT code, HSE06 single point with band energies (80 atoms, 9 k-points, bands at 5 k-points): 8.7 min on 32 vCPUs (AMD EPYC).", "Our DFT code, r²SCAN single point with band energies (80 atoms, 30 k-points, bands at 4 k-points): 28 s on 16 vCPUs (Intel Xeon Platinum 8375C).", "Our DFT code, r²SCAN DFPT Γ-point phonons, permittivity and Born charges with their ground state (80 atoms, 12 k-points, further k-points of its own for the field's response): 4.8 min on 16 vCPUs (AMD EPYC).", "pydefect, finite-size charge corrections, 12 runs: 2 to 4 s each on 4 vCPUs, summing to 37 s.", "Our DFT code, r²SCAN+rVV10 single point, 4 runs (160 atoms, 1 k-point): from 72 s to 2.9 min (spin-polarised) on 4 vCPUs (Intel Xeon), summing to 7.2 min.", "Our DFT code, r²SCAN+rVV10 single point with band energies (80 atoms, 30 k-points, bands at 4 k-points): 2.8 min on 4 vCPUs (Intel Xeon).", "Its runs, timed or not, include those on the perfect crystal, and any on an element, but not those behind its hull of competing phases."]}}